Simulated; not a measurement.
{"material": "amorphous SiO₂/largely crystalline HfO₂ with an oxide layer of 75% Nb and 25% B", "family": "dipole layers between amorphous silica and largely crystalline hafnia", "design": {"dopant": "Nb", "codopant": "B", "share": 25}, "added_cations_1e14_per_cm2": {"B": 1.81, "Nb": 5.44}, "method": "Learned potentials made this structure. NEP89 quenched the two films, and PET-MAD relaxed them, and then, with every mass set to 25 u, melted the middle of the stack at 5000 K, held it at 3200 K for 4.5 ps, cooled it to 1400 K in 9 ps and then to 100 K, and relaxed it. r²SCAN at 500 eV (PAW, Γ point, dipole correction) then relaxed it for up to 12 steps, towards 0.12 eV/Å. Atoms tagged 0 stayed where the potentials put them, and those tagged 2 moved as one body. The undoped stacks' and crystalline oxides' values were calculated beforehand in the DFT code, with the same PAW files. A threshold shift is the vacuum step of a blank, which is the same stack with a layer of HfO₂, less this stack's.", "check_against_measurements": "This method missed its check: for six elements, differences between mean shifts were 0.32 V off, where 0.25 was allowed and predicting no change gives 0.44. That supports a large change's direction, and not its size. The other quantities are unchecked. No measured shift was compared for B. No measured shift was compared for Nb.", "limits": "There is no silicon channel, gate metal or fixed charge, and the layer was put at the interface by hand. The potentials have no explicit long-range electrostatics. PET-MAD's energies favour large dipoles more than r²SCAN's do, so it probably exaggerates differences between layers. The slab's free faces can set its gap. The melt's height is fixed by an assumed volume for each oxide, which the added thickness mostly repeats.", "note": "This is one small glass. Its step scatters from glass to glass by 0.6 to 1.2 V, depending on the layer, so only the mean of many is a prediction. A state's shares are as the DFT code divides it among the atoms, and another division would give other shares.", "zero_of_the_shifts": "The blank only adds HfO₂ to HfO₂, which should shift nothing, yet its vacuum step lies 0.26 ± 0.05 V from that of the stack with no layer, for an unknown cause. So the zero of these shifts is unsure by about that much, and those from the blank were mostly more negative than the measured ones. This layer's mean shift is negative from the blank and positive from the stack with no layer, so the calculation doesn't show which way it moves a threshold.", "threshold_shift_of_all_cells_V": {"mean": -0.247, "standard_error": 0.063, "cells": 122, "mean_from_the_stack_with_no_layer": 0.011}, "r2SCAN": {"vacuum_step_hafnia_less_silica_eV": -1.44, "slab_gap_eV": 3.031, "highest_filled_state_shares": {"Si": 0.0, "O": 0.95, "Hf": 0.03, "Nb": 0.01, "B": 0.0}, "lowest_empty_state_shares": {"Si": 0.0, "O": 0.31, "Hf": 0.04, "Nb": 0.65, "B": 0.0}, "threshold_shift_V": 0.192, "largest_force_left_eV_per_angstrom": 0.223, "dopants": {"B": {"effective_coordination_number": 2.98, "oxygen_bond_angstrom": 1.368, "share_of_its_oxygens_on_Si": 0.33, "share_of_its_oxygens_on_Hf": 0.5}, "Nb": {"effective_coordination_number": 5.19, "oxygen_bond_angstrom": 1.965, "share_of_its_oxygens_on_Si": 0.13, "share_of_its_oxygens_on_Hf": 0.77}}, "Si_O_Si_bridges": 44, "oxygens_on_one_Si": 8, "O_O_bonds": 0}, "structure_from_the_learned_potentials": {"cell_angstrom": [10.5, 10.5, 29.0], "elements": "Si O O O O O O Si O Si O O Si O Si Si O O O O O O O Si O Si Si Si O Si O O Si O Si O O O Si Si O O O O O O Si Si O O O O O O Si Si O O O O O Si Si O O O O Si O Si O Si Hf O O Hf O O Hf Hf Hf O O Hf O O Hf O O O O O O Hf Hf O O Hf O O O O O O O O Hf O O Hf O O Hf Hf O O Hf O O O O O O Hf O Hf O O O Hf O O O Hf Hf Hf Hf O O O O O Hf Hf O O O Nb O O Nb O Nb O O O O Nb O O O O O Nb B O Nb O B O", "tags": "11101010101011101001100101010110001111101001011000011100110100110100000121111222111222112121221211121112111222122122121122212111121221212121222211111111111111111111111111", "positions_angstrom": [[6.242, 3.115, 13.669], [2.524, 9.906, 11.546], [2.062, 5.06, 10.158], [4.388, 4.452, 5.905], [2.114, 7.352, 11.408], [7.135, 4.186, 5.838], [8.388, 5.1, 12.572], [8.097, 5.47, 6.213], [6.837, 2.646, 12.211], [2.338, 1.19, 5.649], [6.48, 1.526, 9.644], [5.652, 2.505, 7.282], [5.532, 7.271, 9.459], [6.961, 6.499, 9.708], [9.828, 5.449, 11.978], [0.326, 8.301, 8.274], [7.952, 8.786, 11.518], [5.387, 7.601, 7.882], [7.51, 8.94, 6.816], [8.849, 7.277, 16.744], [3.473, 5.674, 12.41], [2.685, 3.723, 7.617], [7.8, 0.941, 7.406], [1.3, 3.698, 10.603], [9.202, 10.196, 5.26], [6.466, 2.848, 10.643], [0.176, 9.542, 5.592], [3.072, 6.073, 10.916], [9.549, 5.746, 5.512], [3.753, 2.244, 10.904], [9.543, 6.603, 10.886], [5.148, 8.707, 5.621], [6.307, 1.23, 8.054], [0.181, 9.492, 7.206], [1.564, 8.812, 10.906], [6.381, 4.703, 13.995], [9.442, 8.398, 9.153], [4.209, 6.439, 9.859], [7.339, 5.124, 8.938], [5.132, 10.328, 5.877], [3.998, 10.038, 15.289], [1.743, 5.409, 5.677], [5.978, 4.854, 8.119], [2.384, 2.9, 11.546], [0.517, 6.892, 7.484], [3.38, 1.763, 9.383], [7.304, 5.894, 13.458], [0.481, 6.482, 5.91], [0.49, 7.967, 5.124], [2.345, 2.781, 5.192], [3.814, 0.568, 5.332], [5.594, 8.492, 10.515], [1.554, 8.659, 9.281], [10.427, 4.083, 11.337], [2.765, 4.144, 6.047], [6.256, 7.944, 6.552], [1.029, 0.225, 16.241], [6.459, 7.027, 12.684], [8.501, 5.274, 7.788], [7.525, 3.91, 9.987], [6.557, 0.323, 5.214], [7.849, 10.387, 6.145], [6.376, 8.5, 11.958], [0.042, 8.979, 11.442], [1.267, 0.123, 5.02], [1.004, 2.765, 9.305], [5.297, 0.058, 7.503], [2.272, 2.344, 8.362], [1.971, 1.234, 7.233], [5.749, 4.013, 6.728], [7.004, 6.656, 5.933], [9.269, 8.202, 10.765], [10.07, 2.193, 23.545], [4.68, 3.816, 20.135], [7.189, 3.924, 20.28], [0.674, 5.668, 19.881], [9.943, 3.89, 19.937], [3.672, 3.942, 23.972], [2.229, 7.44, 22.45], [4.82, 5.69, 23.538], [0.049, 5.901, 16.641], [4.539, 9.235, 18.246], [0.991, 2.772, 15.085], [10.068, 5.692, 23.554], [6.07, 5.691, 21.953], [6.112, 0.44, 23.919], [0.653, 2.128, 19.819], [1.979, 3.952, 20.196], [8.92, 7.443, 23.98], [3.697, 7.75, 16.473], [8.923, 0.449, 23.98], [4.862, 0.53, 20.292], [8.921, 3.941, 23.975], [4.818, 9.187, 23.544], [0.754, 9.23, 19.764], [0.819, 9.185, 21.968], [1.52, 2.528, 18.011], [8.495, 3.946, 18.555], [9.908, 7.561, 20.128], [0.863, 3.944, 23.918], [1.618, 5.733, 18.009], [2.517, 8.645, 13.843], [7.242, 5.704, 18.421], [3.347, 9.189, 22.156], [1.973, 7.386, 20.234], [8.193, 6.535, 14.675], [3.283, 3.694, 18.427], [8.599, 2.193, 22.156], [0.863, 0.442, 23.918], [7.485, 7.442, 22.447], [3.486, 3.256, 16.388], [3.671, 7.44, 23.971], [10.07, 9.191, 23.555], [3.327, 7.402, 18.433], [8.598, 9.194, 22.169], [3.344, 5.69, 22.155], [2.214, 8.99, 15.886], [0.826, 2.191, 21.963], [4.242, 5.518, 18.359], [7.279, 0.392, 20.332], [0.818, 5.695, 21.967], [3.35, 2.189, 22.162], [6.112, 3.947, 23.919], [5.762, 5.578, 19.827], [3.672, 0.438, 23.975], [2.096, 6.629, 13.603], [9.666, 1.888, 18.278], [9.579, 9.281, 18.392], [1.751, 8.73, 18.033], [7.486, 0.443, 22.452], [7.271, 2.107, 18.504], [8.597, 5.693, 22.165], [6.111, 7.437, 23.914], [5.714, 9.24, 19.894], [7.483, 3.943, 22.447], [5.45, 9.342, 16.437], [4.818, 2.19, 23.551], [1.833, 0.433, 20.244], [6.072, 2.197, 21.968], [9.832, 0.419, 20.18], [0.862, 7.442, 23.928], [6.072, 9.186, 21.962], [2.234, 3.94, 22.446], [2.235, 0.439, 22.448], [6.759, 0.341, 16.145], [5.491, 9.447, 12.936], [6.652, 7.859, 15.919], [3.632, 10.314, 13.121], [2.722, 1.207, 13.871], [4.92, 3.374, 10.667], [8.503, 7.557, 18.816], [8.918, 1.306, 15.871], [0.198, 1.844, 16.43], [4.639, 2.945, 13.81], [7.063, 2.281, 14.778], [7.182, 9.243, 18.403], [1.094, 7.242, 15.514], [2.958, 3.162, 14.691], [0.323, 6.018, 13.098], [9.655, 5.899, 18.508], [2.448, 4.949, 14.651], [9.656, 4.1, 16.753], [4.738, 7.416, 19.985], [5.712, 2.142, 19.826], [7.547, 1.297, 15.588], [4.367, 1.082, 11.817], [8.461, 0.39, 18.851], [7.256, 7.503, 20.278], [7.841, 7.263, 15.774], [4.565, 2.171, 18.368]]}, "structure_after_r2SCAN": {"cell_angstrom": [10.5, 10.5, 29.0], "elements": "Si O O O O O O Si O Si O O Si O Si Si O O O O O O O Si O Si Si Si O Si O O Si O Si O O O Si Si O O O O O O Si Si O O O O O O Si Si O O O O O Si Si O O O O Si O Si O Si Hf O O Hf O O Hf Hf Hf O O Hf O O Hf O O O O O O Hf Hf O O Hf O O O O O O O O Hf O O Hf O O Hf Hf O O Hf O O O O O O Hf O Hf O O O Hf O O O Hf Hf Hf Hf O O O O O Hf Hf O O O Nb O O Nb O Nb O O O O Nb O O O O O Nb B O Nb O B O", "tags": "11101010101011101001100101010110001111101001011000011100110100110100000121111222111222112121221211121112111222122122121122212111121221212121222211111111111111111111111111", "positions_angstrom": [[6.402, 2.998, 13.6], [2.622, 9.833, 11.472], [2.166, 4.925, 10.177], [4.388, 4.452, 5.905], [2.258, 7.251, 11.387], [7.135, 4.186, 5.838], [8.406, 5.02, 12.333], [8.097, 5.47, 6.213], [7.01, 2.548, 12.149], [2.338, 1.19, 5.649], [6.518, 1.465, 9.638], [5.652, 2.505, 7.282], [5.575, 7.218, 9.45], [7.018, 6.474, 9.691], [9.897, 5.379, 11.893], [0.326, 8.301, 8.274], [8.05, 8.597, 11.553], [5.387, 7.601, 7.882], [7.51, 8.94, 6.816], [9.232, 6.915, 16.497], [3.434, 5.45, 12.493], [2.685, 3.723, 7.617], [7.8, 0.941, 7.406], [1.394, 3.581, 10.651], [9.202, 10.196, 5.26], [6.556, 2.785, 10.615], [0.176, 9.542, 5.592], [3.165, 5.919, 10.962], [9.549, 5.746, 5.512], [3.867, 2.149, 10.864], [9.698, 6.495, 10.74], [5.148, 8.707, 5.621], [6.307, 1.23, 8.054], [0.181, 9.492, 7.206], [1.664, 8.709, 10.886], [6.606, 4.559, 14.012], [9.46, 8.417, 9.166], [4.336, 6.307, 9.954], [7.355, 5.092, 8.925], [5.132, 10.328, 5.877], [4.168, 9.934, 15.135], [1.743, 5.409, 5.677], [5.978, 4.854, 8.119], [2.501, 2.777, 11.578], [0.517, 6.892, 7.484], [3.434, 1.775, 9.34], [7.406, 5.771, 13.335], [0.481, 6.482, 5.91], [0.49, 7.967, 5.124], [2.345, 2.781, 5.192], [3.814, 0.568, 5.332], [5.652, 8.44, 10.514], [1.589, 8.588, 9.264], [10.551, 3.976, 11.417], [2.765, 4.144, 6.047], [6.256, 7.944, 6.552], [1.244, 0.049, 16.094], [6.439, 6.853, 12.617], [8.501, 5.274, 7.788], [7.574, 3.849, 9.92], [6.557, 0.323, 5.214], [7.849, 10.387, 6.145], [6.464, 8.349, 11.934], [0.15, 8.831, 11.464], [1.267, 0.123, 5.02], [1.028, 2.688, 9.35], [5.297, 0.058, 7.503], [2.272, 2.344, 8.362], [1.971, 1.234, 7.233], [5.749, 4.013, 6.728], [7.004, 6.656, 5.933], [9.37, 8.094, 10.755], [10.588, 1.873, 23.26], [5.161, 3.536, 19.859], [7.67, 3.593, 20.002], [1.178, 5.367, 19.601], [10.447, 3.594, 19.702], [4.19, 3.622, 23.687], [2.747, 7.12, 22.165], [5.338, 5.37, 23.253], [0.695, 5.491, 16.303], [5.084, 8.906, 17.931], [1.192, 2.492, 14.703], [10.586, 5.372, 23.269], [6.588, 5.371, 21.668], [6.63, 0.12, 23.634], [1.17, 1.829, 19.528], [2.494, 3.64, 19.921], [9.438, 7.123, 23.695], [4.021, 7.537, 16.142], [9.441, 0.129, 23.695], [5.37, 0.237, 19.927], [9.439, 3.621, 23.69], [5.336, 8.868, 23.259], [1.244, 8.927, 19.53], [1.337, 8.865, 21.683], [1.958, 2.314, 17.726], [8.992, 3.651, 18.337], [10.431, 7.2, 19.856], [1.381, 3.624, 23.633], [2.18, 5.414, 17.734], [2.654, 8.566, 13.713], [7.762, 5.376, 18.176], [3.865, 8.869, 21.871], [2.5, 7.06, 19.949], [8.429, 6.458, 14.382], [3.729, 3.464, 18.14], [9.117, 1.873, 21.871], [1.381, 0.122, 23.633], [8.003, 7.122, 22.162], [3.704, 3.19, 16.019], [4.189, 7.12, 23.686], [10.588, 8.872, 23.27], [3.842, 7.117, 18.139], [9.116, 8.874, 21.884], [3.862, 5.371, 21.87], [2.463, 8.906, 15.79], [1.344, 1.871, 21.678], [4.772, 5.249, 18.051], [7.802, 0.048, 20.07], [1.336, 5.375, 21.681], [3.868, 1.869, 21.876], [6.63, 3.627, 23.634], [6.262, 5.29, 19.544], [4.19, 0.118, 23.69], [2.102, 6.586, 13.573], [10.117, 1.604, 18.066], [10.125, 8.944, 18.136], [2.29, 8.522, 17.85], [8.004, 0.123, 22.167], [7.73, 1.768, 18.229], [9.115, 5.373, 21.88], [6.629, 7.117, 23.629], [6.255, 8.93, 19.594], [8.001, 3.624, 22.161], [5.709, 9.014, 16.044], [5.336, 1.87, 23.266], [2.341, 0.135, 19.971], [6.59, 1.877, 21.683], [10.346, 0.096, 19.917], [1.38, 7.123, 23.643], [6.59, 8.866, 21.676], [2.752, 3.62, 22.161], [2.753, 0.119, 22.162], [7.061, -0.022, 15.818], [5.654, 9.31, 12.966], [6.962, 7.493, 15.891], [3.794, 10.195, 13.026], [2.984, 1.15, 13.778], [5.011, 3.312, 10.684], [9.033, 7.214, 18.517], [9.123, 1.152, 15.628], [0.403, 1.701, 16.139], [4.778, 2.956, 13.557], [7.126, 2.081, 14.702], [7.76, 8.93, 18.168], [1.284, 7.234, 15.436], [3.071, 3.107, 14.38], [0.325, 6.031, 13.028], [10.208, 5.554, 18.191], [2.09, 4.861, 14.786], [10.121, 3.716, 16.505], [5.247, 7.128, 19.699], [6.175, 1.869, 19.492], [7.746, 1.056, 15.376], [4.519, 0.942, 11.691], [8.968, 0.047, 18.603], [7.77, 7.162, 19.991], [8.174, 6.987, 15.61], [5.037, 1.973, 17.995]]}, "run_times": ["melt and quench of 2 cells with the learned potential PET-MAD, 64 runs (170 atoms): 2,084 to 5,626 s each on 4 vCPUs (AMD EPYC, Intel Xeon).", "r²SCAN relaxation, 126 runs (170 atoms): 123 to 1,141 s each on 16 vCPUs (AMD EPYC, Intel Xeon).", "HSE06 single point, 4 runs (170 atoms): 560 to 1,243 s each on 16 vCPUs (Intel Xeon)."]}